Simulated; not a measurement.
{"formula": "Y2Cu7Al3", "space_group": "P2/m", "property": "relaxed structure and formation energy", "method": {"name": "r²SCAN", "program": "dft", "known_error": "On alloys and other crystals with few anions or none in our tests, it missed measured formation enthalpies by 0.05 eV per atom and volumes by 1.5% on average. Its competing phases and elements may have used any of our builds. Put on one zero, their energies agreed within 0.13 meV per atom in nine of ten, but about one magnetic run in fifty ended in another state."}, "notes": ["A learned potential took the relaxation's first steps, and DFT finished it. No distortion of lower symmetry was looked for, except any that an order of spins or orbitals brings, so the crystal may be unstable against one.", "The hull is built from a list of measured and predicted phases of these elements, in the same method. Most of those were relaxed by a learned potential and then loosely by DFT, which in a few left the potential's cell as it was.", "In our tests the cohesive energies of 22 transition metals missed by 0.4 eV per atom on average, and a compound carries its elements' errors in proportion.", "The states at the Fermi level are averaged over about 0.1 eV.", "A label such as Cu1 counts that element's sites, in the structure's order.", "The formation energy is relative to hcp Y (ferromagnetic in r²SCAN, unlike the real metal; the moments lower that metal by about 40 meV per Y atom), fcc Cu and fcc Al.", "Our list of phases has no other structure of this formula, so none was compared."], "structure": {"cell": {"a": 5.083, "b": 4.114, "c": 8.817, "beta": 90.95}, "sites": [["Y", "2m", 0.2522, 0, 0.2472], ["Cu", "1b", 0, 0.5, 0], ["Cu", "1e", 0.5, 0.5, 0], ["Cu", "1f", 0, 0.5, 0.5], ["Cu", "2m", 0.2452, 0, 0.5834], ["Cu", "2m", 0.2518, 0, 0.9188], ["Al", "1h", 0.5, 0.5, 0.5], ["Al", "2n", 0.2359, 0.5, 0.756]], "relaxed_in": "r²SCAN", "before_relaxation": {"source": "a guess, made by putting other elements into another crystal's structure, and relaxing or resizing it with learned potentials", "space_group": "P2/m", "cell": {"a": 5.08, "b": 4.103, "c": 8.858, "beta": 90.86}, "sites": [["Y", "2m", 0.253, 0, 0.2474], ["Cu", "1b", 0, 0.5, 0], ["Cu", "1e", 0.5, 0.5, 0], ["Cu", "1f", 0, 0.5, 0.5], ["Cu", "2m", 0.2445, 0, 0.5832], ["Cu", "2m", 0.2492, 0, 0.9188], ["Al", "1h", 0.5, 0.5, 0.5], ["Al", "2n", 0.2352, 0.5, 0.7556]]}}, "values": {"formation_energy_eV_per_atom": -0.389, "energy_above_hull_meV_per_atom": 0, "cohesive_energy_eV_per_atom": 4.25, "band_gap_eV": 0.0, "states_at_fermi_level_per_eV_per_atom": 0.41, "unenhanced_sommerfeld_coefficient_mJ_per_K2_per_mol_of_atoms": 0.96, "density_g_per_cm3": 6.34, "volume_Å3_per_atom": 15.36, "magnetic_order": "none", "dimensions_of_bonding": 3, "is_polar": false, "nearest_neighbours_Å": {"Cu–Al": 2.48, "Cu–Cu": 2.51, "Y–Cu": 2.9}, "neighbours": {"Y": "12 Cu at 2.90 to 3.31 Å and 6 Al (2 at 3.22, 2 at 3.27 and 2 at 3.32 Å)", "Cu1 and Cu2": "2 Al at 2.48 to 2.52 Å, 6 Cu at 2.51 to 2.54 Å and 4 Y at 3.25 to 3.26 Å [icosahedron]", "Cu3": "4 Cu at 2.51 Å, 4 Al at 2.54 Å and 4 Y at 3.31 Å [icosahedron]", "Cu4": "5 Cu (2 at 2.51 and 3 at 2.87 to 3.00 Å), 4 Al (2 at 2.55 and 2 at 2.56 Å) and 3 Y (1 at 2.94, 1 at 2.96 and 1 at 2.97 Å)", "Cu5": "2 Al at 2.51 Å, 7 Cu (4 at 2.51 to 2.53 and 3 at 2.88 to 2.96 Å) and 3 Y (1 at 2.90, 1 at 2.93 and 1 at 2.94 Å)", "Al1": "6 Cu (2 at 2.54 and 4 at 2.55 Å), 2 Al at 2.65 Å and 4 Y at 3.27 Å [icosahedron]", "Al2": "7 Cu at 2.48 to 2.56 Å, 1 Al at 2.65 Å and 4 Y (2 at 3.22 and 2 at 3.32 Å) [icosahedron]"}, "lowest_mixture_of_other_formulas": [{"formula": "YCu3Al2", "space_group": "Cmmm", "share_of_atoms": 0.5, "formation_energy_eV_per_atom": -0.445, "structure_is_by_analogy": true}, {"formula": "YCu4Al", "space_group": "Cmmm", "share_of_atoms": 0.5, "formation_energy_eV_per_atom": -0.332, "structure_is_by_analogy": true}], "energy_above_that_mixture_meV_per_atom": 0}, "notes_on_the_results": {"notes": ["The relaxed crystal is itself among the listed phases, one built by analogy with a form of La₂Cu₇Al₃.", "No lower state came from starting with parallel spins."]}, "run_times": {"relaxation_and_ground_state": ["The learned potential PET-MAD, first guess at the structure, which DFT may not use (12 atoms): 12 s on 4 vCPUs (Intel Xeon).", "r²SCAN single point, 2 runs (12 atoms): 15 s (180 k-points, light settings) and 18 s (48 k-points, spin-polarised) on 4 vCPUs (AMD EPYC).", "r²SCAN single point, 3 runs (12 atoms): from 7 s (180 k-points, spin-polarised, light settings) to 13 s (448 k-points) on 16 vCPUs (AMD EPYC), summing to 31 s.", "r²SCAN relaxation, 2 runs (12 atoms, 4 steps): 13 s (210 k-points) and 20 s (448 k-points) on 16 vCPUs (AMD EPYC).", "r²SCAN single point with band energies (12 atoms, 252 k-points, bands at 351 k-points): 17 s on 16 vCPUs (AMD EPYC).", "Together these used 25 vCPU-minutes."]}}